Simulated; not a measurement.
{"material": "amorphous Ti₃₈Zr₂₈Y₂₁Lu₁₃ oxide", "family": "amorphous high-κ oxides", "design": {"base": "Ti", "second": "Zr", "second_percent": 28, "third": "Y", "third_percent": 21, "fourth": "Lu", "fourth_percent": 13, "nitrogen": 0}, "nominal_atomic_percent": {"Lu": 4.59, "O": 64.66, "Ti": 13.43, "Y": 7.42, "Zr": 9.89}, "method": "The learned potential PET-MAD-S 1.6 cooled 6 melts of about 100 atoms (starting temperature 3700 to 4500 K) at 81 to 98 K/ps, with its pressure corrected to DFT's, to 45% of their starting temperature, and then to 300 K in a few ps. r²SCAN+rVV10 then relaxed each glass's atoms and volume at 0 K. Springs kept the hot anions from pairing. So fast a quench leaves more disorder than a real glass has, and the composition may really crystallise or unmix. VASP then calculated the cells in r²SCAN+rVV10 at one k-point, without spin. A cell counts as relaxed if no force is over 0.15 eV/Å. A learned potential proposes how the ions follow a strain or a field, and directions in which it slides are pinned. That can leave one cell's modulus a fifth too high. The moduli are Voigt's averages, an upper bound. Neighbours are counted within 1.32 times the cation's usual distance to its three nearest anions, and their means are over the cations. The mean bond length averages each kind of bond's median. The formation energy is from the elements' crystals and molecules, whose runs had their own cutoff and k-meshes, with no correction. The electrons' responses are plain r²SCAN's. The spectrum is of independent electrons on a finer mesh, with the empty bands raised by HSE06's shift. Tauc's line is fitted where α is 30,000 to 200,000 per cm, and no gap is given where it ends well below the cells' lowest transitions. The index is at 633 nm, from ε∞ in a finite field, with that spectrum's dispersion.", "check_against_measurements": {"summary": "Against measurements on dense films and bulk glasses of oxides and oxynitrides, this method's mean error, and its root-mean-square error in a change, were: density 1% low and 5% (45 cases); Young's modulus 18% low and 21% (29 cases); index 1% high and 3% (34 cases); dielectric constant κ 3% low and 37% (76 cases); Tauc gap 13% low and 23% (31 cases, and 1 with no value). Over amorphous materials of all sorts, they were 1% high and 2% for 50 bond lengths, and 1% high and 13% for 53 coordination numbers. No formation energy or thermal conductivity was compared.", "properties": {"density": {"bar": "met", "least_change_taken_as_resolved": "12%"}, "Young's modulus": {"bar": "missed, with an error in a change of 21% (23% among films), against a bar of 11% and 64% for predicting no change", "least_change_taken_as_resolved": "26%"}, "refractive index": {"bar": "missed, with an error in a change of 4.1% among films, against a bar of 3.5% and 19% for predicting no change", "least_change_taken_as_resolved": "7%"}, "dielectric constant κ": {"bar": "missed, with an error in a change of 37% (45% among films), against a bar of 15% and 90% for predicting no change", "least_change_taken_as_resolved": "57%"}, "Tauc gap": {"bar": "missed, with an error in a change of 23%, against a bar of 9% and 39% for predicting no change", "least_change_taken_as_resolved": "26%"}, "mean bond length": {"bar": "missed, with an error in a change of 2.7% among films, against a bar of 2% and 22% for predicting no change", "least_change_taken_as_resolved": "4%"}, "mean coordination number": {"bar": "missed, with an error in a change of 13% (15% among films), against a bar of 10% and 69% for predicting no change", "least_change_taken_as_resolved": "17%"}}}, "density_g_per_cm3": {"mean": 5.491, "standard_error": 0.032, "cells": 6}, "youngs_modulus_gpa": {"mean": 128.966, "standard_error": 6.168, "cells": 6}, "refractive_index": {"mean": 2.211, "standard_error": 0.01, "cells": 4}, "static_dielectric_constant": {"mean": 25.03, "standard_error": 0.905, "cells": 4}, "tauc_gap_ev": {"mean": 4.342, "standard_error": 0.048, "cells": 4}, "mean_coordination": {"mean": 6.277, "standard_error": 0.075, "cells": 6}, "mean_bond_length_angstrom": {"mean": 2.132, "standard_error": 0.008, "cells": 6}, "formation_energy_ev_per_atom": {"mean": -3.607, "standard_error": 0.006, "cells": 6}, "reuss_lower_bound_on_youngs_modulus_gpa": 113.805, "neighbours": {"Lu": {"O": {"number": 6.607, "median_distance_angstrom": 2.24}}, "O": {"Lu": {"number": 0.474, "median_distance_angstrom": 2.24}, "Ti": {"number": 1.128, "median_distance_angstrom": 1.923}, "Y": {"number": 0.797, "median_distance_angstrom": 2.337}, "Zr": {"number": 1.028, "median_distance_angstrom": 2.151}}, "Ti": {"O": {"number": 5.432, "median_distance_angstrom": 1.923}}, "Y": {"O": {"number": 7.068, "median_distance_angstrom": 2.337}}, "Zr": {"O": {"number": 6.683, "median_distance_angstrom": 2.151}}}, "spectrum": {"note": "Near and below the gap it includes the defect states that so fast a quench leaves.", "photon_energy_ev": [3.3, 3.8, 4.3, 4.8, 5.3, 5.8, 6.3, 6.8, 7.3], "epsilon_2": [0.0, 0.0, 0.026, 0.51, 1.903, 3.446, 4.175, 4.482, 4.962]}, "notes_on_the_results": {"remarks": ["HSE06's highest filled and lowest empty levels at Γ, which may be a defect's, lie 4.34, 3.93, 4.13, 4.32 eV apart in the cells. It puts the six levels on each side of the gap 1.22 eV further apart, on average, than r²SCAN does.", "Tauc's line is fitted to the cells' mean r²SCAN spectrum of independent electrons, raised by that much, where α is 30,000 to 200,000 cm⁻¹. α first reaches 10,000 cm⁻¹ at 4.55 eV and 100,000 cm⁻¹ at 5.05 eV.", "The cells' own indices are 2.187, 2.219, 2.203, 2.236, and those cells' mean density is 5.518 g/cm³."]}, "run_times": ["melt and quench on the learned potential PET-MAD-S 1.6 (with VASP's single points, to correct its pressure), 6 runs (99 to 102 atoms): 4,971 to 5,549 s each on 4 vCPUs (Intel Xeon).", "r²SCAN+rVV10 relaxation in VASP, 6 runs (99 to 102 atoms): 1,238 to 4,614 s each on 16 vCPUs (AMD EPYC).", "r²SCAN response to a field in VASP, 4 runs (99 to 102 atoms): 2,371 to 2,706 s each on 16 vCPUs (AMD EPYC, Intel Xeon).", "r²SCAN+rVV10 force constants in VASP, 4 runs (99 to 102 atoms): 771 to 901 s each on 16 vCPUs (AMD EPYC, Intel Xeon).", "r²SCAN+rVV10 elastic constants in VASP, 6 runs (99 to 102 atoms): 1,578 to 2,786 s each on 16 vCPUs (AMD EPYC).", "HSE06 levels in VASP, 4 runs (99 to 102 atoms): 352 to 600 s each on 16 vCPUs (AMD EPYC).", "r²SCAN optical spectrum in VASP, 4 runs (99 to 102 atoms): 829 to 1,504 s each on 16 vCPUs (AMD EPYC)."]}